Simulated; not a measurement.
{"formula": "K2AgSrCl5", "space_group": "Cmc2_1", "property": "relaxed structure and formation energy", "method": {"name": "r²SCAN+rVV10", "program": "dft"}, "notes": ["A learned potential took the relaxation's first steps, and DFT finished it. No distortion of lower symmetry was looked for, except any that an order of spins or orbitals brings, so the crystal may be unstable against one.", "The hull is built from a list of measured and predicted phases of these elements, in the same method. Most of those were relaxed by a learned potential and then loosely by DFT, which in a few left the potential's cell as it was.", "In our tests the cohesive energies of 22 transition metals missed by 0.4 eV per atom on average, and a compound carries its elements' errors in proportion.", "A label such as K1 counts that element's sites, in the structure's order.", "The formation energy is relative to bcc K, fcc Ag, fcc Sr (ferromagnetic in r²SCAN+rVV10, unlike the real metal; the moments lower that metal by about 8 meV per Sr atom) and Cl₂ molecules.", "Our list of phases has no other structure of this formula, so none was compared.", "r²SCAN+rVV10 puts Cu's and Ag's filled d levels too high, so such a compound's gap is typically 1 to 2 eV too narrow, and can close."], "values": {"formation_energy_eV_per_atom": -2.123, "energy_above_hull_meV_per_atom": 27, "cohesive_energy_eV_per_atom": 3.62, "band_gap_eV": 3.53, "gap_is_direct": true, "least_direct_gap_eV": 3.53, "density_g_per_cm3": 3.02, "volume_Å3_per_atom": 27.52, "magnetic_order": "none", "dimensions_of_bonding": 3, "is_polar": true, "nearest_neighbours_Å": {"Ag–Cl": 2.49, "Sr–Cl": 2.85, "K–Cl": 3.1}, "neighbours": {"K1 and K2": "8 Cl at 3.10 to 3.46 Å", "Ag": "4 Cl (1 at 2.49, 2 at 2.54 and 1 at 2.83 Å) [AgCl₄, with angles of 91, 98, 115 and 121°]", "Sr": "6 Cl at 2.85 to 2.89 Å [SrCl₆ octahedron, angles 84 to 96°]", "Cl1": "2 Ag at 2.54 Å (115° apart), 1 Sr at 2.87 Å and 2 K at 3.30 and 3.44 Å", "Cl2 and Cl3": "2 Sr at 2.88 to 2.89 Å (95 to 96° apart) and 3 K at 3.23 to 3.46 Å", "Cl4": "1 Ag at 2.83 Å, 1 Sr at 2.85 Å and 4 K (2 at 3.25 and 2 at 3.30 Å)", "Cl5": "1 Ag at 2.49 Å and 4 K (2 at 3.10 and 2 at 3.11 Å)"}, "shortest_distances_of_other_pairs_Å": {"K–Ag": 3.9}, "lowest_mixture_of_other_formulas": [{"formula": "KSr2Cl5", "space_group": "P2_1/c", "share_of_atoms": 0.444, "formation_energy_eV_per_atom": -2.785, "structure_is_from": "the Materials Project"}, {"formula": "KCl", "space_group": "Fm-3m", "share_of_atoms": 0.333, "formation_energy_eV_per_atom": -2.288, "structure_is_from": "the Materials Project"}, {"formula": "AgCl", "space_group": "Fm-3m", "share_of_atoms": 0.222, "formation_energy_eV_per_atom": -0.673, "structure_is_from": "the Materials Project"}], "energy_above_that_mixture_meV_per_atom": 27}, "structure": {"cell": {"a": 4.28, "b": 17.983, "c": 12.87}, "sites": [["K", "4a", 0, 0.1083, 0], ["K", "4a", 0, 0.1236, 0.3797], ["Ag", "4a", 0, 0.4805, 0.2235], ["Sr", "4a", 0, 0.206, 0.6781], ["Cl", "4a", 0, 0.0509, 0.6268], ["Cl", "4a", 0, 0.2869, 0.0271], ["Cl", "4a", 0, 0.305, 0.3272], ["Cl", "4a", 0, 0.3643, 0.6857], ["Cl", "4a", 0, 0.499, 0.9148]], "relaxed_in": "r²SCAN+rVV10", "before_relaxation": {"source": "a calculated one from the Alexandria database", "space_group": "Cmc2_1", "cell": {"a": 4.341, "b": 18.398, "c": 13.488}, "sites": [["K", "4a", 0, 0.1055, 0], ["K", "4a", 0, 0.1251, 0.3771], ["Ag", "4a", 0, 0.4818, 0.2223], ["Sr", "4a", 0, 0.2081, 0.6729], ["Cl", "4a", 0, 0.0529, 0.6299], ["Cl", "4a", 0, 0.2843, 0.0273], ["Cl", "4a", 0, 0.3, 0.3154], ["Cl", "4a", 0, 0.3645, 0.681], ["Cl", "4a", 0, 0.4992, 0.9072]]}}, "notes_on_the_results": {"notes": ["Through its 4 Cl, Ag shares corners with 2 Ag (Ag–Cl–Ag 115°) and 3 Sr. Through its 6 Cl, Sr shares edges with 2 Sr, and corners with 3 Ag. That count leaves out K.", "No moments survive from a start with parallel spins.", "The band gap is direct, at Γ."], "on_the_method": {"known_error": "On compounds with a large volume per atom in our tests, it missed measured formation enthalpies by 0.06 eV per atom and volumes by 1.7% on average. Its competing phases and elements may have used any of our builds. Put on one zero, their energies agreed within 0.13 meV per atom in nine of ten, but about one magnetic run in fifty ended in another state."}}, "run_times": {"relaxation_and_ground_state": ["The learned potential PET-MAD, first guess at the structure, which DFT may not use (18 atoms): 10 s on 4 vCPUs (AMD EPYC).", "r²SCAN+rVV10 single point (18 atoms, 20 k-points, spin-polarised): 56 s on 4 vCPUs (Intel Xeon).", "r²SCAN+rVV10 single point (18 atoms, 96 k-points): 21 s on 16 vCPUs (Intel Xeon).", "r²SCAN+rVV10 relaxation (18 atoms, 20 k-points, 6 steps): 12 s on 16 vCPUs (Intel Xeon).", "r²SCAN+rVV10 single point with band energies (18 atoms, 20 k-points, bands at 48 k-points): 22 s on 16 vCPUs (Intel Xeon).", "r²SCAN+rVV10 single point with band energies (18 atoms, 20 k-points, bands at 4 k-points): 34 s on 4 vCPUs (Intel Xeon).", "Together these used 21 vCPU-minutes."]}}